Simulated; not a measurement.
{"formula": "Sm3NiSi2", "space_group": "Pnma", "property": "electric field gradients and quadrupole couplings", "method": {"name": "r²SCAN", "program": "our DFT code", "known_error": "In our tests on 74 crystals, none a known magnet or with a U, 83 quadrupole couplings lay typically 10% from the measured ones, but small ones can be far off, and in four salts with nearly degenerate d orbitals Fe's Mössbauer splittings were mostly 1.6 to 3 times too large."}, "notes": ["The gradients are for atoms at rest. Vzz is the tensor's principal value of largest size. A coupling is the size of eQVzz/h, for the isotope's tabulated quadrupole moment Q (Stone, IAEA, INDC(NDS)-0833, 2021). A site's number counts its element's sites in the structure's order.", "The gradient at Ni is less sure than the known error says. In our repeats of gradients over 0.3 × 10²¹ V/m² that passed our other checks, our DFT code's and VASP's sizes differed by over a quarter at 17 of 48 sites of Ni and 12 of 44 of Ir, against 4% of all others.", "The gradients are those of the magnetic state, whose order, uneven filling of the orbitals or slight distortion can give a site a gradient or an asymmetry that the structure's symmetry forbids. Where it makes a site's atoms differ, the largest is given. An NQR line leaves out the hyperfine field of that order, which would split it.", "In our tests on five metals of lanthanides with 4f in the core, each relaxed in both codes, our DFT code's and VASP's gradients at atoms other than the lanthanide and Pt differed by up to a quarter, and small ones and their asymmetries by more.", "Any hyperfine field from the 4f moments of Sm is left out.", "The remaining notes are on the crystal's structure and ground state.", "Sm is calculated as trivalent, with its 4f electrons held in the core, so their moment and levels are left out. Its PAW file is pslibrary's, regenerated with an added f projector that was set by agreement with VASP."], "caution": "Some of these results are doubtful; see the notes after them.", "structure": {"cell": {"a": 11.538, "b": 4.178, "c": 11.544}, "sites": [["Sm", "4c", 0.061, 0.25, 0.1256], ["Sm", "4c", 0.2131, 0.25, 0.8039], ["Sm", "4c", 0.3831, 0.25, 0.0576], ["Ni", "4c", 0.1289, 0.25, 0.3654], ["Si", "4c", 0.3008, 0.25, 0.4915], ["Si", "4c", 0.4711, 0.25, 0.814]], "relaxed_in": "r²SCAN", "starting_structure": "a calculated one from the Materials Project"}, "values": {"sites": {"Sm1": {"Vzz_1e21_V_per_m2": null}, "Sm2": {"Vzz_1e21_V_per_m2": null}, "Sm3": {"Vzz_1e21_V_per_m2": null}, "Ni": {"Vzz_1e21_V_per_m2": 7.91, "asymmetry": 0.46, "Vzz_axis": "at 87° to its shortest bond (to Si)", "isotope": "61Ni", "quadrupole_coupling_size_MHz": 31.0, "highest_NQR_line_MHz": 16.0}, "Si1": {"Vzz_1e21_V_per_m2": 1.56, "asymmetry": 0.92}, "Si2": {"Vzz_1e21_V_per_m2": 1.0, "asymmetry": 0.57}}}, "ground_state": {"method": "r²SCAN", "program": "our DFT code", "energy_above_hull_meV_per_atom": 0, "magnetic_order_without_4f_moments": "ferromagnetic", "kind_of_order_is_decided_in_this_method": false}, "notes_on_the_results": {"notes": ["In 10²¹ V/m², Vzz comes out as +7.27 (asymmetry 0.73) at Sm1, −9.72 (asymmetry 0.77) at Sm2 and +12.7 (asymmetry 0.38) at Sm3. That isn't given as a value, since the 4f electrons are frozen as a round shell, which leaves out their own gradient.", "By Löwdin's projections, Ni's d orbitals hold 8.85 electrons, and dxy + dx²−y² − (dxz + dyz)/2 − dz² is −0.04, with z along the axis of Vzz. These counts move charge from anions to cations, so they compare only between sites with like neighbours, and to about 0.03 electron. A positive imbalance makes Vzz more positive, but uneven p orbitals, which aren't counted, often outweigh it.", "At Si1 and Si2, a coarser mesh of k-points may change the gradient by up to a quarter, or by 0.04 × 10²¹ V/m² where it is small.", "Where the asymmetry is near 1, Vzz's sign and axis say little.", "The remaining notes are on the crystal's structure and ground state.", "The magnetic order is undecided, since a rougher run with opposed spins, which are slight within the atomic spheres, ended near or below parallel spins and wasn't followed up. DFT often gives a metal weak moments, outside its 4f shells, that the real one lacks, so this one's may not be real. In the real crystal, ordered 4f spins can induce such weak moments, and set their order."]}, "run_times": {"this_property": ["Our DFT code, r²SCAN single point with electric field gradients, 2 runs (24 atoms, spin-polarised): 1.7 min (144 k-points) and 2.8 min (320 k-points) on 16 vCPUs (AMD EPYC).", "Our DFT code, r²SCAN single point (24 atoms, 144 k-points, spin-polarised): 86 s on 16 vCPUs (AMD EPYC).", "Together these used 95 vCPU-minutes."]}}